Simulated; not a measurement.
{"fragment": "TaF3", "formula": "TaF3", "face": "TaSi₂(10-12)", "about": "Part of a network of reactions for the thermal atomic layer deposition of TaSi2 on itself. The slab was cut from the crystal at rev-vdW-DF2's lattice (a = 4.800, c = 6.586 Å), and is 7.6 Å thick, with its lowest 52% of atoms held and Si outermost. In rev-vdW-DF2 it had the lowest surface energy of 24 endings of 6 low-index faces that aren't polar, each in its smallest cell, at chemical potentials midway between those of the film's equilibria with its two neighbouring solids. In rev-vdW-DF2's tests of this slab with Cl, CO and an adatom, a finer k-mesh than the energies' moved an energy of adsorption by up to 0.009 eV (0.6%), a wider cell (where the site was the same) by 0.01 eV (0.7%), and more held layers by 0.06 eV (3.8%), where the percentages are of those energies' mean size.", "method": "Plane-wave PAW DFT. rev-vdW-DF2 made the structures and vibrations, from starts that learned potentials proposed, and r²SCAN+rVV10, optB88-vdW and RPBE are single points on those structures. optB88-vdW is close kin to rev-vdW-DF2, so their agreement shows little, and RPBE has no dispersion, so it binds large fragments too weakly. A star marks what is adsorbed. Each fragment is alone in its cell on a clean face, where a film that grows is crowded and rough. Energies are electronic, with no zero-point energy unless they say so. The slab is Ta27Si60, with its lowest 45 atoms held, in a cell of 1.53 nm² by 22.5 Å, with a dipole correction. Its k-mesh is 2×2 shifted for structures and 3×3 shifted for energies, which are extrapolated from a Gaussian smearing of 0.2 eV. Each energy had a search for lower electronic states. rev-vdW-DF2's also tested for a magnet, and the other methods have spin only where it found one. Free molecules and solids were relaxed in rev-vdW-DF2 too, in cells and meshes of their own, and each method has one cutoff for them and the slab. Atoms count as bonded within 1.22 times the sum of their covalent radii plus 0.1 Å, and hollows of different stacking aren't told apart. Wavenumbers are with the slab held still, so by the reduced mass the stretch of a bond to one of its atoms is too low, by up to about half where that atom is much the lighter.", "search": "The learned potential PET-MAD relaxed 112 starts, which were made by docking it at random sites. It then tried 64 changes to the lowest. Another learned potential relaxed 144 more starts. DFT relaxed 5 of the proposed structures.", "known_errors": ["Against 9 binding energies of H, O and small molecules on Ru, Rh and Ir, derived from measurements, the mean absolute error was 0.33 eV (29% of the mean size) in rev-vdW-DF2, 0.49 (43%) in r²SCAN+rVV10, 0.33 (29%) in optB88-vdW and 0.29 (25%) in RPBE. In rev-vdW-DF2, all of them were too strong. RPBE's error is mostly that of NH₃ and two alkanes, which it binds too weakly or not at all. In rev-vdW-DF2, 7 differences between them of over 0.2 eV (0.61 on average) were 25% off, and 100% had the right sign. So rev-vdW-DF2 missed our pass mark (0.2 eV and 25%, with differences under 50% off and 85% right in sign). Trends between faces are barely tested. No measured case had a halogen, a precursor or a large ligand, or was on Mo or a compound.", "In all 26 whole reactions that were checked against tabulated enthalpies (of metal halides, carbonyls and RuO₄), all four methods put the way from the gaseous precursor to the film too far uphill, by a mean 1.6 to 1.9 eV a molecule (47% to 57% of the mean size). Their spread doesn't show this error, and how it's shared among the steps is unknown.", "A random 75 early fragments were searched again, about three times as hard and from another seed. In rev-vdW-DF2 that found a state over 0.1 eV lower (3% of a mean formation energy) in 6 of them, by at most 0.8 eV. The larger ones among them had had about 50 to 65 starts on PET-MAD, where later ones have 112."], "first_starts_that_became_something_else_on_PET-MAD": {"TaF2* + F*": 9}, "adsorption_energy_eV": {"reaction": "TaF3(g) → TaF3*", "rev-vdW-DF2": -3.09, "r²SCAN+rVV10": -3.44, "optB88-vdW": -3.03, "RPBE": -2.21, "range": "1.23 eV, 42% of their mean size (0.41 eV without RPBE)", "signs": "agree"}, "formation_energy_eV": {"reaction": "Ta(solid) + 3 HF(g) → TaF3* + 1.5 H2(g)", "rev-vdW-DF2": -3.75, "r²SCAN+rVV10": -4.12, "optB88-vdW": -3.99, "RPBE": -3.12, "range": "1.00 eV, 27% of their mean size (0.37 eV without RPBE)", "signs": "agree"}, "desorption": {"about": "Whole, by detailed balance with an ideal gas, assuming that every collision sticks with no barrier, on 15 sites a nm². It may react sooner. The adsorbate's atoms vibrate harmonically on a rigid slab, with imaginary modes and those under 50 cm⁻¹ raised to that, which understates the entropy of what is loosely bound.", "°C": [200, 300, 400], "rev-vdW-DF2_zero_point_change_on_adsorbing_eV": 0.03, "free_energy_of_adsorption_at_10_Pa_eV": {"rev-vdW-DF2": [-1.74, -1.47, -1.21], "r²SCAN+rVV10": [-2.09, -1.83, -1.56], "optB88-vdW": [-1.69, -1.42, -1.16], "RPBE": [-0.87, -0.6, -0.33]}, "log10_rate_constant_per_s": {"rev-vdW-DF2": [-14.8, -9.3, -5.4], "r²SCAN+rVV10": [-18.6, -12.4, -8.1], "optB88-vdW": [-14.3, -8.8, -5.0], "RPBE": [-5.5, -1.6, 1.1], "range": [13.1, 10.8, 9.2], "range_without_RPBE": [4.3, 3.6, 3.1]}}, "in_rev-vdW-DF2": {"bonded": "Ta to 4 Si and 1 Ta; F to 1 Ta", "bonds_to_the_slab_Å": {"Ta1–Si(s)": [2.64, 2.64, 2.81, 2.97], "Ta1–Ta(s)": [2.97], "F4–Ta(s)": [2.13]}, "own_bonds_Å": {"Ta1–F2": 1.89, "Ta1–F3": 1.9, "Ta1–F4": 2.11}, "bader_charge_e": -0.07, "bader_charges_e": {"Ta1": 1.97, "F2": -0.63, "F3": -0.68, "F4": -0.73}, "work_function_eV": {"clean": 4.94, "with_it": 5.3}, "d_band_centre_of_the_bonded_atoms_when_clean_eV": 0.62, "largest_move_of_a_slab_atom_Å": 0.35, "wavenumbers_cm-1": "58 81 88 118 128 173 192 255 337 424 580 619", "poses_and_their_eV_above_it_on_the_structures_mesh": [["Ta to 4 Si and 1 Ta; F to 1 Ta", 0.0], ["Ta to 4 Si and 2 Ta; F to 1 Ta (×2)", 0.07], ["Ta to 3 Si and 3 Ta; F to 1 Ta (×2)", 0.1], ["Ta to 4 Si and 2 Ta; F to 1 Ta", 0.11]], "structure_Å": "Ta1 0.00 0.00 1.26; F2 0.94 0.24 2.88; F3 -0.73 -1.56 2.07; F4 0.15 2.10 1.40; Si(s) -0.51 -0.39 -1.48; Ta(s) 0.29 2.19 -0.72; Si(s) 1.32 -1.94 -0.58; Si(s) 2.21 0.47 -0.10; Si(s) -2.18 0.90 0.06"}, "doubts": ["Some of these results are doubtful; see the notes after them."], "notes_on_the_results": {"doubts": ["In DFT 1 of its 5 starts didn't stay whole, and the lowest of those became TaF2* + F*, so this minimum may be a high and short-lived one, whose energy is no guide to how strongly the face binds it."]}, "run_times": ["a search for a fragment's poses with the learned potential PET-MAD (91 atoms): 457 s on 16 vCPUs (AMD EPYC).", "relaxations with a learned potential, and not DFT (91 atoms): 29 s on one shared H100.", "rev-vdW-DF2 relaxation of a slab, 6 runs (87 to 91 atoms): 36 to 196 s each on 16 vCPUs (AMD EPYC).", "rev-vdW-DF2 single point on a slab, with a search for lower electronic states, 4 runs (87 to 91 atoms): 24 to 399 s each on 16 vCPUs (AMD EPYC).", "r²SCAN+rVV10 single point on a slab, with a search for lower electronic states, 2 runs (87 to 91 atoms): 109 to 232 s each on 16 vCPUs (AMD EPYC).", "optB88-vdW single point on a slab, with a search for lower electronic states, 2 runs (87 to 91 atoms): 45 to 69 s each on 16 vCPUs (AMD EPYC).", "RPBE single point on a slab, with a search for lower electronic states, 2 runs (87 to 91 atoms): 39 to 65 s each on 16 vCPUs (AMD EPYC).", "rev-vdW-DF2 force constants of an adsorbate by finite differences in the DFT code (91 atoms): 549 s on 16 vCPUs (AMD EPYC)."]}